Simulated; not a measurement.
{"formula": "Ba2ZnHfS5", "space_group": "Cmc2_1", "property": "Seebeck coefficient against doping and temperature", "of": {"carriers": "electrons"}, "method": {"name": "Boltzmann equation at a constant relaxation time, on r²SCAN's bands with spin–orbit coupling and without rVV10", "program": "The DFT code and BoltzTraP2 26.3.1", "known_error": "In our only tests with gaps over 1 eV in r²SCAN, on three oxides and TiCoSb, whose gaps reach 2.2 eV, it fell short of all 14 measured coefficients, typically by a third. Our checks add no k-points between the lines that a note describes, so a value can occasionally be off by several times what they show, above all where many bands cross near an edge, as in a supercell."}, "notes": ["Each mass is that of one parabolic band with as many electrons and the same conductivity or Seebeck coefficient.", "While one sign of carrier conducts, the coefficient depends on how the relaxation time changes with energy, and not on its length. The second set of values has scattering in proportion to the density of states, which in doped crystals missed measurements by more, nearly always falling short, and sometimes had the wrong sign.", "The highest power factor is sought among the dopings of 10¹⁷ to 10²¹ per cm³ that give the coefficient the carriers' own sign, and leave the Fermi level within 0.5 eV of the gap.", "Doping only moves the Fermi level in the static crystal's bands, which is crude at 10²¹ per cm³. Phonon drag and polarons are left out, and whether the crystal can be so doped or so heated isn't calculated.", "The remaining notes are on the crystal's structure and ground state.", "The gap in r²SCAN+rVV10 is typically 20 to 30% too narrow, by our tests."], "caution": "Some of these results are doubtful; see the notes after them.", "structure": {"cell": {"a": 3.94, "b": 17.849, "c": 12.592}, "sites": [["Ba", "4a", 0, 0.1128, 0], ["Ba", "4a", 0, 0.1273, 0.3781], ["Zn", "4a", 0, 0.443, 0.2429], ["Hf", "4a", 0, 0.2086, 0.6736], ["S", "4a", 0, 0.0627, 0.6437], ["S", "4a", 0, 0.2881, 0.0408], ["S", "4a", 0, 0.3063, 0.3105], ["S", "4a", 0, 0.3457, 0.6857], ["S", "4a", 0, 0.499, 0.4028]], "relaxed_in": "r²SCAN+rVV10", "starting_structure": "a calculated one from the Alexandria database"}, "values": {"net_doping_per_cm3": [1e+18, 1e+19, 1e+20, 1e+21], "seebeck_coefficient_microvolt_per_K": {"300 K": [-472, -278, -113, -18], "600 K": [-562, -365, -176, -36], "900 K": [-606, -409, -215, -52]}, "seebeck_coefficient_with_scattering_by_density_of_states_microvolt_per_K": {"300 K": [-413, -221, -80, 3], "600 K": [-515, -319, -144, -17], "900 K": [-568, -372, -184, -38]}, "seebeck_coefficient_by_axis_microvolt_per_K": {"a": {"300 K": [-475, -282, -117, -23], "600 K": [-566, -369, -180, -43], "900 K": [-612, -415, -221, -60]}, "b": {"300 K": [-428, -231, -47, 14], "600 K": [-488, -290, -93, 28], "900 K": [-518, -324, -125, 34]}, "c": {"300 K": [-470, -277, -112, 7], "600 K": [-558, -361, -172, 8], "900 K": [-595, -398, -201, 1]}}, "conductivity_over_relaxation_time_1e18_per_ohm_m_s": {"300 K": [0.052, 0.51, 4.8, 35], "600 K": [0.048, 0.48, 4.6, 34], "900 K": [0.045, 0.45, 4.4, 33]}, "conductivity_over_relaxation_time_by_axis_1e18_per_ohm_m_s": {"a": {"300 K": [0.11, 1.1, 11, 89], "600 K": [0.11, 1.1, 11, 88], "900 K": [0.11, 1.1, 10, 86]}, "b": {"300 K": [0.0086, 0.082, 0.48, 0.32], "600 K": [0.0049, 0.048, 0.33, 0.33], "900 K": [0.0032, 0.031, 0.24, 0.34]}, "c": {"300 K": [0.032, 0.31, 2.9, 15], "600 K": [0.029, 0.29, 2.8, 14], "900 K": [0.026, 0.26, 2.5, 13]}}, "undoped_seebeck_coefficient_microvolt_per_K": {"600 K": -690, "900 K": -536}, "undoped_seebeck_coefficient_with_scattering_by_density_of_states_microvolt_per_K": {"600 K": -982, "900 K": -740}, "undoped_seebeck_coefficient_by_axis_microvolt_per_K": {"a": {"600 K": -885, "900 K": -650}, "b": {"600 K": 407, "900 K": 357}, "c": {"600 K": -438, "900 K": -378}}, "undoped_conductivity_over_relaxation_time_1e18_per_ohm_m_s": {"600 K": 1.4e-05, "900 K": 0.0021}, "undoped_conductivity_over_relaxation_time_by_axis_1e18_per_ohm_m_s": {"a": {"600 K": 3e-05, "900 K": 0.0046}, "b": {"600 K": 3.1e-06, "900 K": 0.00034}, "c": {"600 K": 9.9e-06, "900 K": 0.0014}}, "undoped_carriers_of_each_sign_per_cm3": {"600 K": 230000000000000.0, "900 K": 3.8e+16}, "fermi_level_above_the_conduction_band_bottom_eV": {"300 K": [-0.07, -0.01, 0.08, 0.41], "600 K": [-0.21, -0.09, 0.06, 0.4], "900 K": [-0.36, -0.18, 0.02, 0.4]}, "conductivity_mass_in_electron_masses": {"300 K": [0.55, 0.55, 0.58, 0.81], "600 K": [0.59, 0.59, 0.61, 0.83], "900 K": [0.63, 0.63, 0.65, 0.85]}, "seebeck_mass_in_electron_masses": {"300 K": [0.84, 0.85, 0.9, 0.61], "600 K": [0.85, 0.85, 0.84, 0.6], "900 K": [0.81, 0.8, 0.79, 0.59]}, "highest_power_factor_over_relaxation_time_1e10_W_per_m_K2_s": {"300 K": 6.3, "600 K": 15, "900 K": 22}, "doping_at_that_power_factor_per_cm3": {"300 K": 8e+19, "600 K": 1e+20, "900 K": 2e+20}, "seebeck_coefficient_at_that_power_factor_microvolt_per_K": {"300 K": -130, "600 K": -159, "900 K": -166}, "gap_of_these_bands_eV": 1.34}, "ground_state": {"method": "r²SCAN+rVV10", "program": "dft", "energy_above_hull_meV_per_atom": 33, "magnetic_order": "none"}, "notes_on_the_results": {"notes": ["The bands have a gap of 1.34 eV, against a gap of 1.35 eV without spin–orbit coupling.", "The sums count the calculated bands' states within 1.2 eV of the band edges, with BoltzTraP2's limit on the Fermi function's argument (fd._FD_XMAX) set to 60. For the second set, our script finds the mean squared velocity at each energy in bins of 0.005 meV, on up to eight randomly shifted k-meshes.", "BoltzTraP2 interpolated the bands from 224 k-points that symmetry leaves distinct, and misses further points near the edges by about 2 meV. The crystal's lattice planes lie up to 12.6 Å apart, so each k-point near a band edge was put on a line of 12 across the zone, at right angles to those planes. As a check, the sums were repeated with lines of half as many, and with a Fourier series that is smoother from one line to the next, each time with other random shifts. That changes the given tables of Seebeck coefficients and conductivities by 5% or less, with a coefficient's size taken as at least 86 μV/K and at most 500.", "The undoped values hang on the gap, and the coefficient above all on the assumption that electrons and holes have the same relaxation time. At 600 and 900 K they hold only for a perfect crystal, since a real one's defects can outnumber so few carriers. At 300 K so few carriers cross the gap that they aren't given.", "The values without an axis are for grains of all orientations side by side. It can conduct under 5% as well along b as it does at best, so the coefficient there is of little use, and a few carriers of the other sign can set it."]}, "run_times": {"this_property": ["r²SCAN single point (18 atoms, 24 k-points): 25 s on 4 vCPUs (AMD EPYC).", "r²SCAN single point (18 atoms, 120 k-points): 16 s on 16 vCPUs (AMD EPYC).", "r²SCAN single point with band energies (18 atoms, 24 k-points, bands at 48 k-points): 19 s on 16 vCPUs (AMD EPYC).", "r²SCAN single point with band energies (18 atoms, 24 k-points, bands at 8 k-points): 29 s on 4 vCPUs (AMD EPYC).", "r²SCAN+SOC single point with band energies, 3 runs (18 atoms, 24 k-points): from 58 s (bands at 28 k-points) to 2.2 min (bands at 72 k-points) on 16 vCPUs (Intel Xeon), summing to 4.7 min.", "r²SCAN+SOC single point with band energies (18 atoms, 24 k-points, bands at 100 k-points): 2.8 min on 16 vCPUs (Intel Xeon).", "BoltzTraP2, band interpolation and Boltzmann transport, 3 runs (18 atoms, 28 bands): from 22 s (179 irreducible k-points) to 25 s (224 irreducible k-points) on 4 vCPUs (Intel Xeon), summing to 71 s.", "Together these used 2.3 vCPU-hours."]}}